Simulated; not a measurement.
{"formula": "Ho2SiO5", "space_group": "P2_1/c", "property": "band gap", "method": {"name": "HSE06, without phonons or spin–orbit coupling", "program": "our DFT code"}, "notes": ["HSE06's band edges were sought on its k-mesh, at points where the ground state's bands lie at or near their edges, and where its own levels pointed to a narrower gap. So a place that symmetry doesn't fix is usually taken from those bands, and is only rough.", "Real 4f levels can lie within the gap, and absorb light below it.", "Coordinates of k are in the reciprocal axes of the conventional cell.", "The remaining notes are on the crystal's structure and ground state.", "A real form can lie above another if it is made at high pressure or temperature. DFT can also misrank two forms, as r²SCAN puts rutile above anatase, and hcp Co above bcc.", "Ho is calculated as trivalent, with its 4f electrons held in the core, so their moment and levels are left out. Its PAW file is pslibrary's, regenerated with an added f projector that was set by agreement with VASP."], "caution": "The crystal's structure or ground state is in some doubt; see the notes after the results.", "values": {"band_gap_eV": 6.51, "gap_type": "indirect", "valence_top_at": "near k = (0, 0.47, 0)", "conduction_bottom_at": "Γ", "least_direct_gap_eV": 6.7, "least_direct_gap_at": "Γ"}, "structure": {"cell": {"a": 9.008, "b": 6.806, "c": 6.653, "beta": 105.77}, "sites": [["Ho", "4e", 0.0286, 0.125, 0.232], ["Ho", "4e", 0.3745, 0.139, 0.0573], ["Si", "4e", 0.2993, 0.5893, 0.0259], ["O", "4e", 0.1141, 0.1184, 0.9391], ["O", "4e", 0.1142, 0.6357, 0.9908], ["O", "4e", 0.2916, 0.0716, 0.3372], ["O", "4e", 0.3749, 0.0508, 0.7248], ["O", "4e", 0.3953, 0.7153, 0.5187]], "relaxed_in": "r²SCAN", "starting_structure": "a measured one from the Crystallography Open Database"}, "ground_state": {"method": "r²SCAN", "program": "our DFT code", "energy_above_hull_meV_per_atom": 11, "band_gap_eV": 5.44, "magnetic_order_without_4f_moments": "none"}, "notes_on_the_results": {"notes": ["The remaining notes are on the crystal's structure and ground state.", "The crystal lies 11 meV per atom above another structure of this formula, one built by analogy with a form of Dy₂SiO₅, in space group C2/c."], "on_the_method": {"known_error": "In our tests on 19 crystals other than halides to which it gave over 6 eV, HSE06 missed the measured gap, mostly an edge of absorption, by 0.65 eV on average, and was usually too narrow."}}, "run_times": {"this_property": ["Our DFT code, HSE06 single point with band energies (32 atoms, 18 k-points, bands at 7 k-points): 5.4 min on 16 vCPUs (AMD EPYC)."]}}